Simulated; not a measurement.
{"formula": "In2Nb3S6", "space_group": "R32", "property": "orbital make-up of the electronic states", "method": {"name": "r²SCAN+rVV10, with Löwdin's projections of the states", "program": "our DFT code", "known_error": "In our tests on 61 crystals, our DFT code and VASP agreed within 0.05 eV on a centre and 1 point on a share nine times in ten, but another choice of orbitals often changes a share by 10 to 60% of itself, and typically moves a centre by 0.1 eV, or by 0.3 for an early metal's d and 0.7 for a metal's p."}, "notes": ["Our DFT code projects the states on free atoms' orbitals, made orthogonal by Löwdin's method, and our own script averages over energy, so counts and shares are approximate.", "A shell's centre is the mean energy of the middle 80% of its filled states, over all its element's atoms, and its marks are the means around their 10% and 90% points. Its count includes its share of the bonds, so a formally empty shell has one too.", "Energies are from the Fermi level, and states are counted down to −17 eV. A shell may have gaps between its marks, so its centre is a mean and needn't be a level. Weight in a distant band can pull a mark far out, and the centre too.", "Densities of states are of both spins, and are converged to about 5%, except beside narrow peaks and in dips. Those at the Fermi level are averaged over about 0.1 eV, so beside a steep edge they take in its tail.", "The rest of the states lies in shells that aren't named, such as most elements' outer s, or in no orbital, as between the atoms. Most metals' empty p shells aren't projected on, so their neighbours' counts and shares take in part of that weight.", "These states are calculated without spin–orbit coupling, which would split In 5p."], "values": {"filled_shells": {"In 5s": {"electrons_per_atom": 1.6, "centre_eV": -3.66, "lower_mark_eV": -7.0, "upper_mark_eV": -1.0}, "In 5p": {"electrons_per_atom": 1.2, "centre_eV": null, "lower_mark_eV": null, "upper_mark_eV": -1.1}, "Nb 4d": {"electrons_per_atom": 4.1, "centre_eV": null, "lower_mark_eV": null, "upper_mark_eV": -0.4}, "S 3p": {"electrons_per_atom": 4.4, "centre_eV": -3.72, "lower_mark_eV": -5.8, "upper_mark_eV": -1.8}}, "states_at_the_fermi_level_per_eV_per_atom": 0.27, "mean_states_per_eV_per_atom_in_ranges_from_the_fermi_level": {"−1.5 to 0 eV": 0.43, "−0.3 to 0 eV": 0.33, "0 to 0.3 eV": 0.19, "0 to 1.5 eV": 0.18}, "shares_at_the_fermi_level_percent": {"Nb 4d": 76, "S 3p": 15, "In 5p": 3, "In 5s": 2, "the rest": 4}, "states_at_the_fermi_level_per_eV_per_atom_of_its_element": {"In 5s": 0.037, "In 5p": 0.047, "Nb 4d": 0.74, "S 3p": 0.075}}, "structure": {"cell": {"a": 5.806, "c": 24.327}, "sites": [["In", "6c", 0, 0, 0.1498], ["Nb", "3a", 0, 0, 0], ["Nb", "6c", 0, 0, 0.3331], ["S", "18f", 0.0009, 0.3356, 0.0639]], "relaxed_in": "r²SCAN+rVV10", "starting_structure": "a calculated one, made by putting other elements into a structure from the Materials Project or the Crystallography Open Database and relaxing it with the learned potential PET-OMat"}, "ground_state": {"method": "r²SCAN+rVV10", "program": "our DFT code", "energy_above_hull_meV_per_atom": 18, "magnetic_order": "none"}, "notes_on_the_results": {"notes": ["Part of In 5p lies far down, among the s bands, which pull its lower mark down to −13.5 eV, and can pull its centre too, which comes out at −4.94 eV, so neither is given as a value.", "Part of Nb 4d lies far down, among the s bands, which pull its lower mark down to −9.1 eV, and can pull its centre too, which comes out at −3.01 eV, so neither is given as a value.", "Within 1.5 eV of the Fermi level the density of states, per eV and atom and averaged over about 0.1 eV, is highest (0.97) at −0.55 eV. It stays above half of that from −0.78 to −0.33 eV. Within 1.5 eV of the Fermi level it is lowest (0.013) at +1.00 eV."]}, "run_times": {"this_property": ["Our DFT code, r²SCAN+rVV10 single point with density of states (11 atoms, 7×7×7 k-mesh, 13×13×13 k-mesh for the density of states): 34 s on 16 vCPUs (AMD EPYC)."]}}